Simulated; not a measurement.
{"what": "Decomposition of CH3CH(CH3)OH in the gas", "formula": "C3H8O", "about": "The first step by which one uncharged molecule falls into two, in the gas, which competes with atomic layer deposition. Routes of several steps, chains of radicals, reactions between molecules and those on surfaces weren't searched, and any of them can be far faster. The molecule is a precursor, a co-reactant or a possible by-product of a cycle that deposits a conductor, and may never have been made. Formulas show which atoms are joined, and no multiple bonds.", "method": {"program": "The DFT code, in Gaussian basis sets, with all electrons and scalar relativity (X2C), but for the values that are marked as in plane waves.", "search": "The learned potential OrbMol-v2 searched each species' shapes, conformers and spins. It also ranked the breaking of every bond outside a ring, and the usual eliminations, in which an atom or group moves through a ring of up to six to another that then leaves. It sought the saddles of up to six with low products. DFT followed the loss of each ligand from a metal, and what the potential found likeliest of the rest. Retro-ene steps, those that break two bonds of a ring, and most within one alkyl group weren't searched.", "structures": "The lowest few forms of each low spin, and the saddles, were relaxed in PBE0-D3(BJ), which also gave the harmonic vibrations. That used x2c-TZVPPall on C and H, and the energies' basis on other atoms.", "energies": "Single points on those structures, each with a search for lower electronic states, in x2c-TZVPPall (quadruple zeta from K on) with added diffuse functions, and with no counterpoise correction. Open shells are unrestricted, and so is a singlet where that lowers it. Each species has the spin that is lowest in ωB97M-V, which is the main method, and a saddle has the molecule's. ωB97M(2) is a double hybrid, which can fail badly for a partly filled d shell.", "CCSD(T)": "On restricted Hartree–Fock orbitals, in x2c-TZVPPall, plus MP2's change on going to x2c-QZVPPall with added diffuse functions. Hf to Hg instead have cc-pwCVTZ-PP and cc-pwCVQZ-PP, with core potentials. The valence is correlated, with any shells just under it. It isn't extrapolated to a complete basis.", "plane_waves": "Four functionals that are used on metals' surfaces are shown for comparison, and enter no rate. They are PAW single points on the same structures and spins, with 10 Å or more between periodic images, and cutoffs centred on 510 or 570 eV. RPBE has no dispersion, and optB88-vdW is close kin to rev-vdW-DF2, so their agreement shows little.", "thermal_terms": "An ideal gas of rigid rotors with unscaled harmonic vibrations, in one conformer. The entropy of modes under about 100 cm⁻¹ is damped by Grimme's formula. All the methods share these terms, and the spin–orbit shift.", "charges_and_bond_orders": "Intrinsic charges come from the DFT code's own form of intrinsic atomic orbitals, and bond orders are Wiberg–Mayer indices in similar orbitals.", "rates": "A channel with a saddle has transition-state theory's rate, with no tunnelling. One without is a rough ceiling, as no path was calculated: the equilibrium constant, times the rate at which its products would rejoin at every collision of hard spheres 5 Å across. That ceiling and kT/h cap every channel. A barrier to rejoining, a change of spin or the need to line up can make the real rate lower by powers of ten. Each is then slowed to 100 Pa of N2 by Lindemann and Hinshelwood's formula, with strong collisions and harmonic states. They're forward rates alone, and an error of 10 kJ/mol changes one 8-fold at 300 °C. The shared entropies' error can be tenfold too, and isn't in the spread."}, "check_against_measurements": "A check on 9 measured activation energies (of β-hydride elimination from alkyls of B, Al and Ga, and of the decay of SiH4, Si2H6 and GeH4) missed its marks, as only 5 gave a saddle in PBE0. With ωB97M-V added for such saddles, 9 of the same cases give one, and ωB97M-V is off by a mean of 10 kJ/mol (6.3%), and most on Si2H6, whose saddle lies under its products. Its changes between like molecules are 83% off, and too few are clear for a verdict. On 36 measured main-group bond enthalpies (nearly all to H, halogens or alkyls, and none of them to Ga or In), ωB97M-V is off by a mean of 10 kJ/mol (3.1%), and passes the marks that were set beforehand. Those had too few cases like this molecule's fastest channel to check it. Against 5 measured rates of silanes' and aluminium alkyls' eliminations at high pressure, the rates were off by a mean factor of 18.1 in ωB97M-V, 19.8 in PBE0-D3(BJ) and 86.0 in r²SCAN-D4. As free-energy barriers, in ωB97M-V, 8 differences between them of over 0.2 eV (0.68 on average) were 29% off, and 100% had the right sign. So ωB97M-V missed our pass mark (tenfold, with differences under 50% off and 85% right in sign). No transition metal's rate was checked, nor the slowing at low pressure.", "searched": {"starts_of_the_molecule": 24, "channels_ranked_by_the_learned_potential": 7, "saddles_sought": 2, "saddles_that_it_found": 2}, "channels": [{"reaction": "CH3CH(CH3)OH → CH3CHCH2 + H2O", "how": "H moves from C to O through a ring of 4 atoms, and the bond between that O and C breaks", "products_less_the_molecule": {"enthalpy_at_298_K_kJ_per_mol": {"ωB97M-V": 56.6, "PBE0-D3(BJ)": 64.9, "r²SCAN-D4": 61.2, "ωB97M(2)": 57.7, "CCSD(T)": 51.3}, "agreement": "They agree on its sign, and span 14 kJ/mol, or 24% of ωB97M-V's.", "the_same_in_plane_waves": {"rev-vdW-DF2": 55.6, "r²SCAN+rVV10": 64.6, "optB88-vdW": 53.6, "RPBE": 30.7}, "PBE0-D3(BJ)_entropy_at_298_K_and_1_bar_J_per_mol_K": 149}, "saddle": {"notes": "It's the lowest of 16 tries with the learned potential, refined in PBE0-D3(BJ). It was followed downhill to both sides in PBE0-D3(BJ).", "over_the_molecule": {"enthalpy_at_298_K_kJ_per_mol": {"ωB97M-V": 264.4, "PBE0-D3(BJ)": 260.1, "r²SCAN-D4": 245.3, "ωB97M(2)": 268.7, "CCSD(T)": 271.5}, "agreement": "They agree on its sign, and span 26 kJ/mol, or 10% of ωB97M-V's.", "the_same_in_plane_waves": {"rev-vdW-DF2": 229.7, "r²SCAN+rVV10": 246.6, "optB88-vdW": 232.7, "RPBE": 228.2}, "PBE0-D3(BJ)_entropy_at_298_K_and_1_bar_J_per_mol_K": 1}, "in_PBE0-D3(BJ)": {"imaginary_wavenumber_cm⁻¹": 1970, "breaking": [{"bond": "C–H", "length_Å": 1.385, "PBE0_order": 0.42}, {"bond": "C–O", "length_Å": 1.909, "PBE0_order": 0.46}], "forming": [{"bond": "O–H", "length_Å": 1.271, "PBE0_order": 0.37}], "atoms_Å": "C 0.000 0.000 0.000; H 0.856 -0.663 -0.161; H -0.275 0.431 -0.962; H 0.299 0.797 0.677; C -1.116 -0.816 0.544; H -1.030 -1.095 1.591; C -1.963 -1.581 -0.292; H -2.713 -0.478 0.081; H -2.409 -2.481 0.114; H -1.747 -1.590 -1.355; O -2.440 0.536 0.797; H -2.854 0.501 1.666"}}, "forward_rate_at_300_°C": {"log10_per_s_in_100_Pa_of_N2": {"ωB97M-V": -10.9, "PBE0-D3(BJ)": -10.5, "r²SCAN-D4": -9.2, "ωB97M(2)": -11.3, "CCSD(T)": -11.6}, "in_ωB97M-V": {"at_high_pressure": {"log10_per_s": -10.9, "Arrhenius_energy_kJ_per_mol": 270, "log10_of_the_prefactor_per_s": 13.7}, "log10_of_the_share_of_10_Pa_of_this_reactant_that_this_step_alone_would_split_at_equilibrium": 0.0}}}, {"reaction": "CH3CH(CH3)OH → CH3CHOH + CH3", "how": "a covalent bond breaks", "products_less_the_molecule": {"enthalpy_at_298_K_kJ_per_mol": {"ωB97M-V": 361.1, "PBE0-D3(BJ)": 347.3, "r²SCAN-D4": 324.3, "ωB97M(2)": 367.1, "CCSD(T)": 360.8}, "agreement": "They agree on its sign, and span 43 kJ/mol, or 12% of ωB97M-V's.", "the_same_in_plane_waves": {"rev-vdW-DF2": 348.4, "r²SCAN+rVV10": 326.1, "optB88-vdW": 341.2, "RPBE": 312.4}, "PBE0-D3(BJ)_entropy_at_298_K_and_1_bar_J_per_mol_K": 173}, "ceiling_on_the_forward_rate_at_300_°C": {"log10_per_s_in_100_Pa_of_N2": {"ωB97M-V": -13.8, "PBE0-D3(BJ)": -12.5, "r²SCAN-D4": -10.4, "ωB97M(2)": -14.3, "CCSD(T)": -13.7}, "in_ωB97M-V": {"at_high_pressure": {"log10_per_s": -13.8, "Arrhenius_energy_kJ_per_mol": 361, "log10_of_the_prefactor_per_s": 19.2}, "log10_of_the_share_of_10_Pa_of_this_reactant_that_this_step_alone_would_split_at_equilibrium": -9.9}}}, {"reaction": "CH3CH(CH3)OH → CH3C(CH3)OH + H", "how": "a covalent bond breaks", "products_less_the_molecule": {"enthalpy_at_298_K_kJ_per_mol": {"ωB97M-V": 389.1, "PBE0-D3(BJ)": 369.7, "r²SCAN-D4": 364.9, "ωB97M(2)": 393.5, "CCSD(T)": 393.8}, "agreement": "They agree on its sign, and span 29 kJ/mol, or 7% of ωB97M-V's.", "the_same_in_plane_waves": {"rev-vdW-DF2": 378.4, "r²SCAN+rVV10": 364.9, "optB88-vdW": 376.1, "RPBE": 353.7}, "PBE0-D3(BJ)_entropy_at_298_K_and_1_bar_J_per_mol_K": 124}, "ceiling_on_the_forward_rate_at_300_°C": {"log10_per_s_in_100_Pa_of_N2": {"ωB97M-V": -18.3, "PBE0-D3(BJ)": -16.5, "r²SCAN-D4": -16.1, "ωB97M(2)": -18.7, "CCSD(T)": -18.7}, "in_ωB97M-V": {"at_high_pressure": {"log10_per_s": -18.3, "Arrhenius_energy_kJ_per_mol": 391, "log10_of_the_prefactor_per_s": 17.4}, "log10_of_the_share_of_10_Pa_of_this_reactant_that_this_step_alone_would_split_at_equilibrium": -12.4}}}], "these_channels_together": {"conditions": "10 Pa of the vapour in 100 Pa of N2. In ωB97M-V at 300 °C the fastest is CH3CH(CH3)OH → CH3CHCH2 + H2O, which has the rate of its saddle. It's for single molecules, with no oligomer counted.", "fastest_of_them_at_300_°C": "the same in every method", "log10_of_the_forward_rate_per_s": {"100 °C": {"ωB97M-V": -24.1, "PBE0-D3(BJ)": -23.5, "r²SCAN-D4": -21.4, "ωB97M(2)": -24.7, "CCSD(T)": -25.1}, "200 °C": {"ωB97M-V": -16.1, "PBE0-D3(BJ)": -15.7, "r²SCAN-D4": -14.0, "ωB97M(2)": -16.6, "CCSD(T)": -16.9}, "300 °C": {"ωB97M-V": -10.9, "PBE0-D3(BJ)": -10.5, "r²SCAN-D4": -9.2, "ωB97M(2)": -11.3, "CCSD(T)": -11.6}, "400 °C": {"ωB97M-V": -7.3, "PBE0-D3(BJ)": -6.9, "r²SCAN-D4": -5.6, "ωB97M(2)": -7.6, "CCSD(T)": -7.8}}, "spread_across_methods_in_powers_of_ten": {"100 °C": 3.7, "200 °C": 2.9, "300 °C": 2.4, "400 °C": 2.2}, "°C_at_which_the_forward_rate_reaches_0.01_per_s": {"ωB97M-V": 610, "PBE0-D3(BJ)": 580, "r²SCAN-D4": 530, "ωB97M(2)": 620, "CCSD(T)": 615}, "°C_at_which_CH3CH(CH3)OH → CH3CHCH2 + H2O_alone_would_split_1%_of_10_Pa_of_its_reactant_at_equilibrium": {"ωB97M-V": "under 25", "PBE0-D3(BJ)": "under 25", "r²SCAN-D4": "under 25", "ωB97M(2)": "under 25", "CCSD(T)": "under 25"}}, "species": [{"species": "CH3CH(CH3)OH", "spin_in_ωB97M-V": "singlet", "in_PBE0-D3(BJ)": {"bond_lengths_Å": {"C–H": [1.09, 1.1], "C–C": [1.51, 1.52], "C–O": [1.42], "O–H": [0.96]}, "dipole_moment_D": 1.6, "highest_filled_level_eV": -7.81, "orbital_gap_eV": 7.58, "zero_point_energy_kJ_per_mol": 283.9, "entropy_at_298_K_J_per_mol_K": 304, "atoms_Å": "C 0.000 0.000 0.000; H -0.489 0.492 0.843; H -0.770 -0.396 -0.666; H 0.574 -0.848 0.383; C 0.895 0.981 -0.732; H 1.368 0.466 -1.580; C 0.130 2.174 -1.256; H 0.804 2.868 -1.759; H -0.352 2.702 -0.430; H -0.638 1.858 -1.963; O 1.907 1.492 0.125; H 2.385 0.754 0.507"}}, {"species": "CH3", "spin_in_ωB97M-V": "doublet", "in_PBE0-D3(BJ)": {"bond_lengths_Å": {"C–H": [1.08]}, "atoms_Å": "C 0.000 0.000 0.000; H 0.208 0.568 0.894; H -0.318 -1.029 0.076; H 0.110 0.460 -0.970"}}, {"species": "CH3CHOH", "spin_in_ωB97M-V": "doublet", "in_PBE0-D3(BJ)": {"bond_lengths_Å": {"C–H": [1.09, 1.1], "C–C": [1.47], "C–O": [1.37], "O–H": [0.96]}, "atoms_Å": "C 0.000 0.000 0.000; H -0.236 0.514 -0.944; H 0.138 0.775 0.759; H -0.866 -0.601 0.277; C 1.200 -0.850 -0.108; H 1.144 -1.857 -0.511; O 2.364 -0.166 -0.320; H 3.085 -0.787 -0.428"}}, {"species": "CH3C(CH3)OH", "spin_in_ωB97M-V": "doublet", "in_PBE0-D3(BJ)": {"bond_lengths_Å": {"C–H": [1.09, 1.1], "C–C": [1.48], "C–O": [1.37], "O–H": [0.96]}, "atoms_Å": "C 0.000 0.000 0.000; H 0.685 0.210 -0.839; H 0.568 0.121 0.923; H -0.289 -1.054 -0.074; C -1.184 0.894 -0.011; C -1.079 2.313 0.394; H -2.070 2.749 0.534; H -0.561 2.919 -0.367; H -0.521 2.409 1.326; O -2.100 0.701 -1.013; H -2.072 -0.216 -1.294"}}, {"species": "H", "spin_in_ωB97M-V": "doublet"}, {"species": "CH3CHCH2", "spin_in_ωB97M-V": "singlet", "in_PBE0-D3(BJ)": {"bond_lengths_Å": {"C–H": [1.08, 1.09], "C–C": [1.32, 1.49]}, "atoms_Å": "C 0.000 0.000 0.000; H 0.525 0.502 0.806; H -0.525 0.626 -0.711; C 0.003 -1.321 -0.107; H -0.538 -1.779 -0.932; C 0.697 -2.253 0.824; H 1.432 -2.864 0.292; H 1.212 -1.713 1.619; H -0.012 -2.948 1.284"}}, {"species": "H2O", "spin_in_ωB97M-V": "singlet", "in_PBE0-D3(BJ)": {"bond_lengths_Å": {"O–H": [0.96]}, "atoms_Å": "O 0.000 0.000 0.000; H 0.387 0.225 -0.847; H -0.106 -0.952 -0.023"}}], "relaxed_again_in_plane_waves": {"method": "From the same search, relaxed in rev-vdW-DF2 with the spin held, and with vibrations by finite differences. Its entropy is harmonic, at 1 bar, with softer modes raised to 50 cm⁻¹.", "species": [{"species": "CH3CH(CH3)OH", "in_rev-vdW-DF2": {"spin": "singlet", "entropy_at_298_K_J_per_mol_K": 300, "wavenumbers_cm⁻¹_(imaginary_as_negative)": "212 257 283 355 405 470 804 901 919 930 1057 1115 1149 1237 1321 1343 1361 1375 1432 1436 1447 1458 2863 2935 2950 3000 3012 3021 3030 3680"}}]}, "run_times": ["search over shapes, conformers and spins, with the learned potential OrbMol-v2, 6 runs (3 to 12 atoms): 15 to 28 s each on 4 vCPUs (AMD EPYC, Intel Xeon).", "rev-vdW-DF2 relaxations and vibrations in plane waves, in the DFT code (12 atoms): 520 s on 8 vCPUs (AMD EPYC).", "single points in four functionals in plane waves, in the DFT code, 9 runs (1 to 12 atoms): 37 to 102 s each on 8 vCPUs (AMD EPYC).", "PBE0-D3(BJ) relaxations and vibrations, in the DFT code, 7 runs (1 to 12 atoms): 3 to 47 s each on 4 vCPUs (AMD EPYC).", "single points in four functionals, with PBE0's charges and bond orders, in the DFT code, 8 runs (1 to 12 atoms): 4 to 39 s each on 4 vCPUs (AMD EPYC).", "survey of the ways to fall apart, with the learned potential OrbMol-v2 (12 atoms): 22 s on 4 vCPUs (AMD EPYC).", "CCSD(T) in a triple-zeta basis, and MP2 in a quadruple-zeta one, in the DFT code, 5 runs (8 to 12 atoms): 7 to 50 s each on 8 vCPUs (AMD EPYC).", "CCSD(T) in a triple-zeta basis, and MP2 in a quadruple-zeta one, in the DFT code, 3 runs (1 to 4 atoms): 2 to 4 s each on 4 vCPUs (AMD EPYC).", "search for a saddle point, with the learned potential OrbMol-v2, 2 runs (12 atoms): 73 to 87 s each on 4 vCPUs (AMD EPYC).", "PBE0-D3(BJ) saddle search and vibrations, in the DFT code (12 atoms): 76 s on 4 vCPUs (AMD EPYC)."]}